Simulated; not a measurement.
{"formula": "YNi", "space_group": "Pnma", "property": "vacancy", "of": {"defect": "Y vacancy", "ends_as": "Ni on Y's site beside a vacancy of Ni", "charge": 0}, "method": {"name": "r²SCAN supercell, relaxed in a fixed cell", "program": "dft", "known_error": "In 25 pure metals the vacancy's energy was 0.3 eV from the measured one on average and up to 1.1 eV off; no alloy or metallic compound was checked, and of magnetic compounds only two oxides, whose O vacancies were 0.3 and 0.9 eV too high."}, "notes": ["It is in a supercell of 48 atoms that repeats every 9.9 Å.", "In the compound the chemical potential of Y is at most its element's, and wherever it is lower, the vacancy costs less by as much."], "values": {"formation_energy_with_its_atom_put_in_its_element_eV": 2.98, "the_same_with_no_atom_moved_eV": 3.42, "element_as": "hcp Y (space group P6_3/mmc, ferromagnetic in r²SCAN, unlike the real metal; the moments lower that metal by about 40 meV per Y atom)", "change_of_net_moment_muB": 0.0}, "structure": {"cell": {"a": 7.184, "b": 4.072, "c": 5.493}, "sites": [["Y", "4c", 0.1803, 0.25, 0.1322], ["Ni", "4c", 0.035, 0.25, 0.6182]], "relaxed_in": "r²SCAN", "starting_structure": "a measured one from the Crystallography Open Database"}, "ground_state": {"method": "r²SCAN", "program": "dft", "energy_above_hull_meV_per_atom": 0, "magnetic_order": "none"}, "notes_on_the_results": {"notes": ["Relaxing moves the nearest atoms: 7 Ni by between 2.20 Å inwards and 0.23 Å outwards. That counts only the distance from the site, and the whole move is up to 2.92 Å. One Ni atom moves into the empty site and leaves its own, so the defect is an antisite beside a vacancy of Ni. The distances that shorten by 0.4 Å or more, to under 3.6 Å, are 2 Ni–Ni from 4.61 to 2.46 Å, 1 Ni–Ni from 5.41 to 2.50 Å, 1 Ni–Y from 4.84 to 3.21 Å, 1 Ni–Ni from 4.07 to 2.58 Å and 2 Ni–Y from 6.14 to 3.46 Å.", "A learned potential (PET-OMat) gave DFT its first guess. It also pushed the atoms around this vacancy to look for other minima, and the lowest that it reached in that way led DFT to the form that counts. Such a search can miss a still lower one. Also relaxed: the same site from its first guess, 0.11 eV higher (its largest move is Ni's 0.28 Å)."]}, "run_times": {"this_property": ["The learned potential PET-OMat, relaxations of a supercell with a vacancy (47 atoms, 1 defect position): 38 s on 16 vCPUs (AMD EPYC).", "r²SCAN relaxation in a fixed cell, 3 runs (18 k-points): from 58 s (47 atoms, 4 steps) to 1.9 min (47 atoms, 10 steps) on 16 vCPUs (AMD EPYC), summing to 3.9 min.", "r²SCAN single point, 8 runs: from 35 s (47 atoms, 18 k-points) to 4.4 min (47 atoms, 180 k-points) on 16 vCPUs (AMD EPYC), summing to 17 min.", "r²SCAN single point (8 atoms, 108 k-points): 18 s on 4 vCPUs (AMD EPYC).", "Together these used 5.7 vCPU-hours.", "Its runs, timed or not, include those on the perfect crystal, but not any shared ones behind its element's energy."]}}